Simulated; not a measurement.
{"formula": "CaCoAgGe", "space_group": "P4/nmm", "property": "Bader charges", "method": {"name": "r²SCAN, with Bader's analysis of the density", "program": "our DFT code", "known_error": "In our tests on over 100 crystals, our DFT code's and VASP's mean charges of an element differed by 0.01 e in the median, and by about 0.3 e at most, in perchlorates, where our DFT code's match a calculation with all the electrons."}, "notes": ["A Bader charge is not an oxidation state: in a salt it's usually smaller, and in an alloy it also counts how the atoms share the space.", "Our own script averages the atoms' charges, and gives any maximum of the density on a bond between two like atoms of a non-metal or metalloid to those atoms.", "Electrons between the atoms, as in an electride, count as an atom's unless the density has a maximum there.", "The remaining notes are on the crystal's structure and ground state.", "r²SCAN puts the magnetic metals Cr, Fe and Co too low in energy beside many of their compounds, so one that has been made can seem unstable, most of all where that element is among its competing phases."], "caution": "The crystal's structure or ground state is in some doubt; see the notes after the results.", "values": {"mean_charges_e": {"Ca": 1.39, "Co": -0.26, "Ag": -0.44, "Ge": -0.69}, "mean_basin_volumes_Å3": {"Ca": 14.2, "Co": 13.8, "Ag": 26.1, "Ge": 23.6}}, "structure": {"origin_choice": 2, "cell": {"a": 3.901, "c": 10.22}, "sites": [["Ca", "2c", 0.25, 0.25, 0.2471], ["Co", "2a", 0.75, 0.25, 0], ["Ag", "2b", 0.75, 0.25, 0.5], ["Ge", "2c", 0.25, 0.25, 0.8785]], "relaxed_in": "r²SCAN", "starting_structure": "a calculated one from the Alexandria database"}, "ground_state": {"method": "r²SCAN", "program": "our DFT code", "energy_above_hull_meV_per_atom": 130, "magnetic_order": "antiferromagnetic", "kind_of_order_is_decided_in_this_method": false}, "notes_on_the_results": {"notes": ["The remaining notes are on the crystal's structure and ground state.", "The magnetic order is undecided, since the lowest states are too close to rank with confidence. DFT often gives a metal weak moments that the real one lacks, so this one's may not be real."]}, "run_times": {"this_property": ["Our DFT code, r²SCAN single point with Bader charges (8 atoms, 588 k-points, spin-polarised): 83 s on 4 vCPUs (AMD EPYC)."]}}